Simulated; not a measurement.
{"material": "P4₂/mnm TaO₂(100) on Fm-3m Al(111)", "family": "joints between two conductors", "design": {"substrate": "Al", "film": "TaO2", "fit": 1}, "method": "One abrupt interface between two stoichiometric slabs in vacuum, at 0 K, with the film strained to the substrate. Indices are on the axes of each space group's standard setting. Each crystal was relaxed beforehand in r²SCAN+rVV10 in VASP. The learned potential PET-MAD ranked its faces and endings, and with D3 chose the arrangement, and but for magnetic metals and some other magnets set the film's thinning and inner displacements and each slab's far face, which DFT holds as they are. r²SCAN+rVV10 in our DFT code (PAW, 480 eV, dipole correction) relaxed up to 6 Å on each side of the interface, and the same atoms of each slab alone, for up to three pairs of endings. The values are those of the pair with the highest work of separation less the cost of its two cuts, which is the potential's less what the bare slabs gain in DFT.", "check_against_measurements": {"summary": "The works were compared with published values for 30 pairs. The 6 pairs of solid elements, whose values rest on estimated surface energies, were 0.27 J/m² off (root mean square), but the 24 of a metal on a carbide, nitride or boride, mostly measured as liquid drops and then raised by 28% (the median by which the solid metals' calculated surface energies exceed their liquids' measured surface tensions), were 1.3 J/m² too high on average, and their differences hardly beat predicting none (1.15 against 1.26 J/m²). The work functions of 41 faces, nearly all of elements, were 0.31 eV off, and 0.11 eV too low on average. Works between other compounds, and the distance, are unchecked. About a fifth of the library was added after this comparison: most of its magnets, ordered alloys and semimetals, every crystal of over 24 atoms, and those with Pr, Nd or a noble gas.", "properties": {"work of separation": {"bar": "missed, with an error in a change of 1.18 J/m², against a bar of 0.45 and 1.44 for predicting no change", "least_change_taken_as_resolved": "1.45 J/m²"}, "contact potential": {"bar": "missed, with an error in a change of 0.41 eV, against a bar of 0.30 and 0.82 for predicting no change", "least_change_taken_as_resolved": "0.45 eV"}}}, "warnings": ["Nothing tests whether the two crystals would react, or whether this interface could be grown. Other faces, endings or oxygen contents can give very different values."], "caution": "Some of these results are doubtful; see the notes after them.", "substrate": {"formula": "Al", "space_group": "Fm-3m", "lattice_lengths_A": [3.978, 3.978, 3.978], "face": "(111)", "cells_in_the_ending": 1, "outer_planes_before_relaxing": "Al, Al at 2.3 Å", "bare_work_function_eV": 4.11}, "film": {"formula": "TaO2", "space_group": "P4_2/mnm", "lattice_lengths_A": [4.948, 4.948, 2.853], "face": "(100)", "cells_in_the_ending": 1, "outer_planes_before_relaxing": "O, Ta at 1.1 Å, O at 2.1 Å, O at 2.5 Å", "note": "The lattice lengths are the unstrained crystal's, and the bare levels the strained film's.", "bare_work_function_eV": 4.42}, "fit": "2 cells of TaO₂(100) on 4 of Al(111), with [001] along [10-1], in 27.4 Å² and 54 atoms; the film is strained by −1.4% and −1.5% in the plane and +1.9% along its normal", "values": {"work_of_separation_J_per_m2": 1.35, "shortest_distance_across_A": 1.8, "contact_potential_eV": 0.3}, "standard_errors": {}, "definitions": {"work_of_separation_J_per_m2": "The energy to part the interface into two relaxed slabs, with the film still strained.", "shortest_distance_across_A": "The shortest distance between an atom of the substrate and one of the film.", "contact_potential_eV": "The film's work function less the substrate's, on the bare faces that join."}, "search": ["the learned potential PET-MAD, with D3's dispersion, relaxed 32 placings, and has a work of separation of 1.49 J/m² for this one", "TaO₂ ends, before relaxing and in one cell of its face, in O, Ta at 1.1 Å, O at 2.1 Å, O at 2.5 Å"], "other_endings": [], "bonding": "shortest distance across 1.80 Å (O–Al, the film's atom first); contacts within 1.17 times their covalent radii and 0.7 Å of both atoms' shortest: O–Al 14.6 per nm² at 1.80–1.92 Å", "structure": {"cell_A": [[5.625, 0.0, 0.0], [-2.813, 4.872, 0.0], [0.0, 0.0, 38.4]], "symbols": "Al Al Al Al Al Al Al Al Al Al Al Al Al Al Al Al Al Al Al Al Al Al Al Al O Ta O O Ta O O Ta O O Ta O O Ta O O Ta O O Ta O O Ta O O Ta O O Ta O", "substrate_atoms": 24, "positions_from_the_learned_potential_A": [[1.4, 0.8, 6.65], [0.0, 1.62, 8.96], [0.0, 0.0, 11.26], [1.41, 0.81, 13.56], [-0.0, 1.57, 15.72], [-1.41, 4.28, 18.97], [-0.0, 3.24, 6.65], [-1.4, 4.06, 8.96], [-1.41, 2.44, 11.26], [-0.0, 3.25, 13.56], [-1.41, 4.04, 16.18], [4.22, 1.83, 17.99], [4.22, 0.8, 6.65], [2.81, 1.62, 8.96], [2.81, 0.0, 11.26], [4.22, 0.81, 13.56], [2.81, 1.57, 15.72], [1.39, 4.28, 18.97], [2.81, 3.24, 6.65], [1.41, 4.06, 8.96], [1.41, 2.44, 11.26], [2.81, 3.25, 13.56], [1.4, 4.04, 16.18], [1.4, 1.83, 17.99], [1.4, 0.87, 31.75], [2.81, 1.3, 30.49], [-1.41, 2.6, 29.79], [2.81, 0.02, 29.09], [-1.41, 3.7, 28.07], [-0.0, 2.52, 27.11], [1.41, 0.12, 26.61], [2.81, 1.24, 25.57], [4.22, 2.37, 24.6], [-0.01, 4.77, 24.15], [-1.37, 3.69, 23.04], [-0.0, 2.54, 22.1], [1.41, 0.2, 21.65], [2.81, 1.26, 20.49], [-1.41, 2.67, 19.82], [4.22, 0.87, 31.75], [-0.0, 1.3, 30.49], [1.41, 2.6, 29.79], [-0.0, 0.02, 29.09], [1.4, 3.7, 28.07], [2.81, 2.52, 27.11], [4.22, 0.12, 26.61], [-0.0, 1.24, 25.57], [1.4, 2.37, 24.6], [2.81, 4.74, 24.12], [1.36, 3.69, 23.04], [2.81, 2.6, 22.14], [4.21, 0.2, 21.65], [-0.01, 1.25, 20.47], [1.4, 2.67, 19.82]], "relaxed_positions_A": [[1.4, 0.8, 6.65], [0.0, 1.62, 8.96], [0.0, 0.0, 11.26], [1.41, 0.81, 13.56], [-0.01, 1.56, 15.74], [-1.42, 4.35, 19.0], [-0.0, 3.24, 6.65], [-1.4, 4.06, 8.96], [-1.41, 2.44, 11.26], [0.0, 3.25, 13.56], [-1.42, 4.02, 16.16], [4.2, 1.87, 18.02], [4.22, 0.8, 6.65], [2.81, 1.62, 8.96], [2.81, 0.0, 11.26], [4.22, 0.81, 13.56], [2.8, 1.56, 15.74], [1.39, 4.35, 19.0], [2.81, 3.24, 6.65], [1.41, 4.06, 8.96], [1.41, 2.44, 11.26], [2.81, 3.25, 13.56], [1.4, 4.02, 16.16], [1.39, 1.87, 18.02], [1.39, 0.93, 31.74], [2.8, 1.36, 30.48], [-1.42, 2.65, 29.78], [2.8, 0.07, 29.08], [-1.42, 3.76, 28.06], [-0.01, 2.58, 27.1], [1.4, 0.18, 26.6], [2.8, 1.3, 25.56], [4.21, 2.43, 24.56], [-0.01, 4.8, 24.13], [-1.42, 3.77, 23.03], [-0.01, 2.69, 22.08], [1.4, 0.33, 21.71], [2.8, 1.29, 20.46], [-1.42, 2.71, 19.75], [4.21, 0.93, 31.74], [-0.01, 1.36, 30.48], [1.4, 2.65, 29.78], [-0.01, 0.07, 29.08], [1.39, 3.76, 28.06], [2.8, 2.58, 27.1], [4.21, 0.18, 26.6], [-0.01, 1.3, 25.56], [1.39, 2.43, 24.56], [2.8, 4.8, 24.13], [1.4, 3.77, 23.03], [2.8, 2.68, 22.08], [4.21, 0.33, 21.71], [-0.01, 1.29, 20.46], [1.39, 2.71, 19.75]], "largest_force_eV_per_A": 0.053}, "notes_on_the_results": {"warnings": ["The joined cell has rearranged, moving an atom of Al in Al by 1.7 Å, and another search could end elsewhere."]}, "run_times": ["structure search with the learned potential PET-MAD and D3 (54 atoms): 177 s on 16 vCPUs (AMD EPYC).", "r²SCAN+rVV10 relaxation of a slab in our DFT code, 3 runs (24 to 54 atoms): 14 to 190 s each on 16 vCPUs (AMD EPYC, Intel Xeon).", "r²SCAN+rVV10 single point of a slab in our DFT code, 3 runs (24 to 54 atoms): 24 to 102 s each on 16 vCPUs (AMD EPYC, Intel Xeon)."]}